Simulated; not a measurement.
{"formula": "Ba6Au5Sn", "space_group": "Immm", "property": "optical response and colour of a metal", "method": {"name": "r²SCAN", "program": "dft", "known_error": "In our tests on 21 metals, its reflectance near 633 nm missed the measured one by 4 percentage points in the median, but by 19 to 28 in copper, TiN and AuAl₂, and in an earlier test by 38 in VN."}, "notes": ["The spectrum is that of independent particles, without local fields or spin–orbit coupling. The free electrons' damping isn't calculated, but taken as 0.1 eV. The transitions between bands are smeared by 0.1 eV, and their lifetimes, which would smooth peaks and dips, are left out.", "A reflectance is a flat surface's at normal incidence, and the colour is that of its mirror reflection in daylight. They and ε are means over polarisations. The film is free-standing and has that mean ε, and the sunlight is AM1.5G. The sphere is far smaller than the wavelength, and a value for a range is a mean over photon energy. The dip is the lowest clear local minimum from 390 to 750 nm, and its place is only rough.", "r²SCAN puts the filled d bands of Au too high, so any transitions from them begin too low, in a true metal by some tenths of an eV.", "The lowest plasmon is taken as the first energy at which ε₁ rises through zero with an ε₂ under 2, or under 5 if that zero is sharp. The strongest peak of energy loss can lie far higher. Over 8 eV ε₁ often grazes zero, so the plasmon can be many eV wide, and another zero could have counted. Its energy hasn't been tested against measurement."], "structure": {"cell": {"a": 5.662, "b": 8.154, "c": 17.118}, "sites": [["Ba", "4g", 0, 0.24, 0], ["Ba", "8l", 0, 0.2519, 0.3309], ["Au", "2b", 0, 0.5, 0.5], ["Au", "4i", 0, 0, 0.1673], ["Au", "4j", 0.5, 0, 0.3379], ["Sn", "2c", 0.5, 0.5, 0]], "relaxed_in": "r²SCAN", "starting_structure": "a calculated one from the Alexandria database"}, "values": {"unscreened_plasma_energy_of_free_electrons_eV": 2.98, "least_unscreened_plasma_energy_over_polarisations_eV": 2.63, "polarisation_of_plasmon_and_onset": "along a", "lowest_plasmon_eV": 8.9, "interband_onset_eV": null, "reflectance_percent": {"450 nm": 31, "550 nm": 40, "633 nm": 49, "650 nm": 53}, "permittivity_at_633_nm": {"ε1": -3.3, "ε2": 6.8}, "dip_in_reflectance": {"wavelength_nm": 400, "reflectance_percent": 22}, "interband_ε2": {"0.5 eV": 38, "0.75 eV": 37, "1 eV": 34, "1.25 eV": 17, "1.5 eV": 13, "2 eV": 6.6, "3 eV": 4.4, "5 eV": 5.8}, "plasmonic_quality_−ε1/ε2_at_633_nm": 0.49, "colour_CIELAB": {"L*": 70, "a*": 4, "b*": 13, "C*": 14}, "sunlight_absorbed_by_an_opaque_piece_percent": 47, "daylight_through_a_10_nm_film_percent": 53, "width_of_hyperbolic_range_eV": 0.0, "absorption_of_a_small_sphere_in_water_um2_per_um3": {"400 to 700 nm": 32, "700 to 1350 nm": 8.7}, "mean_interband_ε2_from_800_to_2500_nm": 27}, "ground_state": {"method": "r²SCAN", "program": "dft", "energy_above_hull_meV_per_atom": 44, "magnetic_order": "none"}, "notes_on_the_results": {"notes": ["The free electrons' plasma energy is 2.98 eV (3.4 along a, 2.9 along b and 2.6 along c). The plasmon is given for light polarised along a, where the crystal conducts best. That polarisation's ε₁ first rises through zero at 2.39 eV, but with an ε₂ of 5.1 that is too damped to count as a plasmon. The lowest zero that is sharp, or has little loss, is the plasmon at 8.90 eV.", "Up to 8 eV, the mean ε₂ of the transitions between bands has a local peak of 7.3 at 3.6 eV. For light polarised along a, the ε₂ of the transitions between bands is already over 1 at 0.3 eV, the lowest energy that is looked at, so no onset is given. A clear window, in which it stays under 1 just above the plasmon, is looked for only where the plasmon lies under 5 eV.", "At 633 nm, by axis, ε is −4.3 + 6.2i along a, −3.7 + 7.5i along b and −2.1 + 6.7i along c. Depending on the polarisation, it reflects 54% along a, 51% along b and 44% along c, a contrast of 11 points by the unrounded values.", "Between 0.5 and 5 eV, a small sphere of it in water absorbs with its most prominent peak at 2.84 eV, where its cross-section for each volume is 37 μm² per μm³ and ε is 0.02 + 5.2i for the polarisation that absorbs most. By 5 eV that cross-section has risen further, to 72. The sphere's plasmon needs ε₁ near −3.5 and a small ε₂.", "From 2.39 eV to 2.76 eV, ε₁ is negative for one polarisation and positive for another, and that is the widest of several such stretches. But to count as hyperbolic it has to be larger in size than ε₂ in both, and no such range is 0.05 eV wide. Within that stretch it comes nearest at 2.58 eV, where ε is 0.67 + 5.5i along a, 0.50 + 5.7i along b and −0.71 + 5.9i along c."]}, "run_times": {"this_property": ["r²SCAN single point with independent-particle optics (12 atoms, 160 k-points, 80-point k-mesh for the optics, 222 bands, k·p interpolation between the k-points): 1.8 min on 4 vCPUs (AMD EPYC)."]}}